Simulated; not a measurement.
{"material": "amorphous Hf₈₁Si₁₉ oxynitride with 28% N", "family": "amorphous high-κ oxides", "design": {"base": "Hf", "second": "Si", "second_percent": 19, "third": null, "third_percent": 0, "fourth": null, "fourth_percent": 0, "nitrogen": 28}, "nominal_atomic_percent": {"Hf": 29.41, "N": 17.83, "O": 45.86, "Si": 6.9}, "method": "One cell of this glass, which learned potentials quenched from the melt and DFT then relaxed. One cell's values scatter about the glass's. Springs kept the hot anions from pairing. So fast a quench leaves more disorder than a real glass has, and the composition may really crystallise or unmix. VASP then calculated the cells in r²SCAN+rVV10 at one k-point, without spin. A cell counts as relaxed if no force is over 0.15 eV/Å. A learned potential proposes how the ions follow a strain or a field, and directions in which it slides are pinned. That can leave one cell's modulus a fifth too high. The moduli are Voigt's averages, an upper bound. Neighbours are counted within 1.32 times the cation's usual distance to its three nearest anions, and their means are over the cations. The mean bond length averages each kind of bond's median. The formation energy is from the elements' crystals and molecules, whose runs had their own cutoff and k-meshes, with no correction. The electrons' responses are plain r²SCAN's. The spectrum is of independent electrons on a finer mesh, with the empty bands raised by HSE06's shift. Tauc's line is fitted where α is 30,000 to 200,000 per cm, and no gap is given where it ends well below the cells' lowest transitions. The index is at 633 nm, from ε∞ in a finite field, with that spectrum's dispersion.", "check_against_measurements": {"summary": "Against measurements on dense films and bulk glasses of oxides and oxynitrides, this method's mean error, and its root-mean-square error in a change, were: density 1% low and 5% (45 cases); Young's modulus 18% low and 21% (29 cases); index 1% high and 3% (34 cases); dielectric constant κ 3% low and 37% (76 cases); Tauc gap 13% low and 23% (31 cases, and 1 with no value). Over amorphous materials of all sorts, they were 1% high and 2% for 50 bond lengths, and 1% high and 13% for 53 coordination numbers. No formation energy or thermal conductivity was compared.", "properties": {"density": {"bar": "met", "least_change_taken_as_resolved": "12%"}, "Young's modulus": {"bar": "missed, with an error in a change of 21% (23% among films), against a bar of 11% and 64% for predicting no change", "least_change_taken_as_resolved": "26%"}, "refractive index": {"bar": "missed, with an error in a change of 4.1% among films, against a bar of 3.5% and 19% for predicting no change", "least_change_taken_as_resolved": "7%"}, "dielectric constant κ": {"bar": "missed, with an error in a change of 37% (45% among films), against a bar of 15% and 90% for predicting no change", "least_change_taken_as_resolved": "57%"}, "Tauc gap": {"bar": "missed, with an error in a change of 23%, against a bar of 9% and 39% for predicting no change", "least_change_taken_as_resolved": "26%"}, "mean bond length": {"bar": "missed, with an error in a change of 2.7% among films, against a bar of 2% and 22% for predicting no change", "least_change_taken_as_resolved": "4%"}, "mean coordination number": {"bar": "missed, with an error in a change of 13% (15% among films), against a bar of 10% and 69% for predicting no change", "least_change_taken_as_resolved": "17%"}}}, "atoms_in_the_cell": {"Hf": 30, "N": 18, "O": 47, "Si": 7}, "density_g_per_cm3": 8.644, "youngs_modulus_gpa": 161.501, "mean_coordination": 5.73, "mean_bond_length_angstrom": 2.067, "formation_energy_ev_per_atom": -2.993, "static_dielectric_constant": 19.132, "refractive_index": 2.196, "tauc_gap_ev": 4.114, "bulk_modulus_gpa": 141.803, "shear_modulus_gpa": 61.633, "electronic_dielectric_constant": 4.63, "hse06_gap_between_levels_at_gamma_ev": 4.079, "failures": [], "structure_from_the_learned_potential": {"cubic_cell_side_angstrom": 10.809, "positions_angstrom": {"Hf": [[9.636, 10.153, 3.092], [7.395, 3.007, 2.752], [10.249, 6.572, 2.576], [8.868, 1.336, 0.338], [7.78, 10.806, 8.392], [10.509, 8.029, 5.789], [9.437, 4.759, 5.164], [4.501, 3.742, 7.595], [2.881, 8.079, 7.12], [4.306, 0.493, 7.519], [1.21, 0.213, 5.316], [1.782, 9.214, 2.318], [5.913, 2.737, 10.591], [1.023, 5.193, 8.201], [5.807, 8.325, 9.488], [8.361, 1.381, 5.376], [2.748, 1.985, 10.256], [2.071, 3.374, 5.598], [1.913, 4.924, 0.684], [6.428, 10.374, 2.159], [6.947, 6.386, 2.071], [8.861, 8.448, 0.348], [0.162, 2.759, 2.581], [3.056, 6.423, 3.454], [7.364, 8.981, 5.181], [4.192, 9.807, 4.509], [8.782, 3.691, 8.325], [3.16, 1.596, 2.607], [9.406, 4.65, 0.155], [0.628, 10.803, 8.47]], "N": [[0.123, 4.812, 1.72], [6.764, 2.424, 4.658], [6.845, 6.704, 8.55], [8.241, 5.006, 6.737], [5.253, 5.909, 3.633], [2.712, 0.09, 1.222], [10.091, 5.111, 9.112], [6.225, 4.308, 1.692], [1.487, 2.161, 4.058], [4.896, 0.645, 3.394], [8.789, 6.474, 0.993], [3.495, 5.197, 1.846], [3.055, 9.934, 6.32], [4.537, 2.104, 8.908], [6.609, 7.217, 5.837], [7.497, 4.251, 9.923], [4.052, 2.258, 6.035], [6.927, 1.538, 1.414]], "O": [[1.998, 3.86, 9.761], [10.6, 8.218, 10.19], [8.053, 10.39, 6.431], [2.706, 4.387, 7.332], [9.668, 2.735, 9.944], [5.521, 0.224, 5.79], [8.499, 10.28, 1.244], [5.272, 5.003, 6.286], [1.737, 6.424, 9.854], [9.346, 2.987, 4.176], [2.474, 10.683, 3.725], [8.386, 5.514, 3.428], [10.401, 8.656, 1.887], [7.264, 1.409, 9.7], [7.118, 8.378, 1.743], [1.036, 1.095, 9.98], [10.601, 6.311, 4.601], [5.901, 9.009, 3.836], [0.145, 9.77, 6.652], [5.016, 9.556, 0.321], [10.102, 0.545, 4.674], [4.379, 3.157, 3.474], [4.237, 2.308, 0.83], [7.785, 10.739, 3.746], [2.323, 4.991, 4.573], [7.698, 9.125, 9.647], [3.296, 10.7, 9.387], [8.874, 7.684, 6.859], [9.054, 3.061, 1.561], [0.634, 9.18, 4.143], [0.218, 4.111, 6.45], [1.323, 1.314, 7.041], [9.016, 8.438, 4.239], [4.139, 7.807, 8.544], [6.023, 6.632, 0.101], [5.067, 4.628, 9.424], [3.433, 8.454, 3.09], [3.898, 7.222, 5.476], [5.809, 10.091, 8.263], [8.493, 1.927, 7.294], [1.823, 2.832, 1.355], [9.585, 0.043, 9.281], [1.605, 8.92, 8.637], [10.424, 0.919, 1.931], [2.421, 8.625, 0.232], [1.466, 7.042, 2.298], [1.136, 6.941, 6.949]], "Si": [[6.404, 5.549, 9.692], [3.452, 9.989, 0.043], [4.815, 4.5, 2.646], [1.339, 7.996, 9.942], [5.316, 6.28, 5.321], [7.631, 6.573, 7.066], [5.225, 1.72, 4.807]]}}, "structure_relaxed_by_dft": {"cubic_cell_side_angstrom": 10.799, "positions_angstrom": {"Hf": [[9.623, 10.145, 3.094], [7.421, 3.05, 2.762], [10.241, 6.577, 2.588], [8.884, 1.323, 0.336], [7.788, 0.009, 8.382], [10.491, 8.028, 5.801], [9.409, 4.751, 5.154], [4.504, 3.74, 7.587], [2.873, 8.053, 7.108], [4.304, 0.487, 7.496], [1.219, 0.206, 5.312], [1.773, 9.21, 2.312], [5.911, 2.73, 10.585], [1.022, 5.176, 8.2], [5.805, 8.346, 9.473], [8.362, 1.36, 5.365], [2.746, 1.998, 10.254], [2.045, 3.364, 5.608], [1.904, 4.934, 0.684], [6.422, 10.373, 2.138], [6.919, 6.398, 2.063], [8.861, 8.45, 0.343], [0.166, 2.758, 2.587], [3.038, 6.411, 3.454], [7.344, 8.984, 5.181], [4.186, 9.788, 4.484], [8.759, 3.683, 8.325], [3.158, 1.602, 2.605], [9.393, 4.648, 0.165], [0.637, 10.789, 8.468]], "N": [[0.118, 4.814, 1.728], [6.774, 2.433, 4.645], [6.823, 6.714, 8.545], [8.225, 5.003, 6.737], [5.234, 5.893, 3.622], [2.701, 0.091, 1.224], [10.074, 5.115, 9.104], [6.215, 4.308, 1.669], [1.486, 2.138, 4.066], [4.907, 0.641, 3.383], [8.779, 6.478, 1.015], [3.48, 5.18, 1.847], [3.057, 9.908, 6.303], [4.539, 2.094, 8.901], [6.583, 7.213, 5.829], [7.481, 4.262, 9.916], [4.066, 2.234, 6.031], [6.951, 1.557, 1.416]], "O": [[1.993, 3.859, 9.749], [10.604, 8.204, 10.195], [8.079, 10.375, 6.428], [2.708, 4.375, 7.325], [9.667, 2.74, 9.924], [5.545, 0.208, 5.776], [8.49, 10.273, 1.251], [5.28, 4.975, 6.265], [1.748, 6.419, 9.83], [9.338, 2.976, 4.159], [2.473, 10.674, 3.711], [8.347, 5.469, 3.427], [10.392, 8.647, 1.891], [7.27, 1.423, 9.691], [7.11, 8.388, 1.72], [1.036, 1.099, 9.981], [10.566, 6.31, 4.608], [5.897, 8.981, 3.813], [0.137, 9.775, 6.663], [5.016, 9.57, 0.328], [10.104, 0.544, 4.67], [4.376, 3.149, 3.47], [4.236, 2.292, 0.834], [7.772, 10.728, 3.749], [2.272, 4.98, 4.568], [7.699, 9.125, 9.631], [3.291, 10.694, 9.37], [8.84, 7.698, 6.849], [9.076, 3.041, 1.545], [0.642, 9.159, 4.159], [0.201, 4.093, 6.45], [1.358, 1.317, 7.041], [9.002, 8.438, 4.241], [4.132, 7.824, 8.536], [6.012, 6.639, 0.109], [5.047, 4.63, 9.412], [3.415, 8.432, 3.093], [3.87, 7.18, 5.469], [5.819, 10.087, 8.251], [8.48, 1.919, 7.282], [1.826, 2.839, 1.362], [9.585, 0.037, 9.291], [1.612, 8.912, 8.624], [10.437, 0.904, 1.938], [2.426, 8.621, 0.235], [1.465, 7.027, 2.268], [1.116, 6.935, 6.951]], "Si": [[6.382, 5.556, 9.684], [3.446, 9.992, 0.042], [4.81, 4.488, 2.628], [1.352, 7.991, 9.931], [5.306, 6.261, 5.304], [7.607, 6.57, 7.061], [5.24, 1.717, 4.791]]}}, "run_times": ["melt and quench on the learned potential PET-MAD-S 1.6 (with VASP's single points, to correct its pressure), 6 runs (99 to 102 atoms): 6,399 to 8,594 s each on 4 vCPUs (AMD EPYC).", "r²SCAN+rVV10 relaxation in VASP, 6 runs (99 to 102 atoms): 235 to 1,414 s each on 16 vCPUs (AMD EPYC, Intel Xeon).", "r²SCAN response to a field in VASP, 4 runs (99 to 102 atoms): 878 to 2,266 s each on 16 vCPUs (AMD EPYC, Intel Xeon).", "r²SCAN+rVV10 force constants in VASP, 4 runs (99 to 102 atoms): 305 to 805 s each on 16 vCPUs (AMD EPYC, Intel Xeon).", "r²SCAN+rVV10 elastic constants in VASP, 6 runs (99 to 102 atoms): 948 to 1,490 s each on 16 vCPUs (AMD EPYC, Intel Xeon).", "HSE06 levels in VASP, 4 runs (99 to 102 atoms): 159 to 312 s each on 16 vCPUs (AMD EPYC, Intel Xeon).", "r²SCAN optical spectrum in VASP, 4 runs (99 to 102 atoms): 412 to 781 s each on 16 vCPUs (AMD EPYC, Intel Xeon)."]}